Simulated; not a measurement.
{"material": "amorphous SiO₂/largely crystalline HfO₂ with an oxide layer of 75% Lu and 25% Nb", "family": "dipole layers between amorphous silica and largely crystalline hafnia", "design": {"dopant": "Lu", "codopant": "Nb", "share": 25}, "added_cations_1e14_per_cm2": {"Lu": 5.44, "Nb": 1.81}, "method": "Learned potentials made this structure. NEP89 quenched the two films, and PET-MAD relaxed them, and then, with every mass set to 25 u, melted the middle of the stack at 5000 K, held it at 3200 K for 4.5 ps, cooled it to 1400 K in 9 ps and then to 100 K, and relaxed it. r²SCAN at 500 eV (PAW, Γ point, dipole correction) then relaxed it for up to 12 steps, towards 0.12 eV/Å. Atoms tagged 0 stayed where the potentials put them, and those tagged 2 moved as one body. The undoped stacks' and crystalline oxides' values were calculated beforehand in the DFT code, with the same PAW files. A threshold shift is the vacuum step of a blank, which is the same stack with a layer of HfO₂, less this stack's.", "check_against_measurements": "This method missed its check: for six elements, differences between mean shifts were 0.32 V off, where 0.25 was allowed and predicting no change gives 0.44. That supports a large change's direction, and not its size. The other quantities are unchecked. No measured shift was compared for Lu. No measured shift was compared for Nb.", "limits": "There is no silicon channel, gate metal or fixed charge, and the layer was put at the interface by hand. The potentials have no explicit long-range electrostatics. PET-MAD's energies favour large dipoles more than r²SCAN's do, so it probably exaggerates differences between layers. The slab's free faces can set its gap. The melt's height is fixed by an assumed volume for each oxide, which the added thickness mostly repeats.", "note": "This is one small glass. Its step scatters from glass to glass by 0.6 to 1.2 V, depending on the layer, so only the mean of many is a prediction. A state's shares are as the DFT code divides it among the atoms, and another division would give other shares.", "zero_of_the_shifts": "The blank only adds HfO₂ to HfO₂, which should shift nothing, yet its vacuum step lies 0.26 ± 0.05 V from that of the stack with no layer, for an unknown cause. So the zero of these shifts is unsure by about that much, and those from the blank were mostly more negative than the measured ones. This layer's mean shift is negative from the blank and positive from the stack with no layer, so the calculation doesn't show which way it moves a threshold.", "threshold_shift_of_all_cells_V": {"mean": -0.088, "standard_error": 0.078, "cells": 126, "mean_from_the_stack_with_no_layer": 0.186}, "r2SCAN": {"vacuum_step_hafnia_less_silica_eV": -2.869, "slab_gap_eV": 1.937, "highest_filled_state_shares": {"Si": 0.02, "O": 0.94, "Hf": 0.0, "Lu": 0.04, "Nb": 0.0}, "lowest_empty_state_shares": {"Si": 0.0, "O": 0.31, "Hf": 0.06, "Lu": 0.01, "Nb": 0.62}, "threshold_shift_V": 1.341, "largest_force_left_eV_per_angstrom": 0.229, "dopants": {"Lu": {"effective_coordination_number": 4.93, "oxygen_bond_angstrom": 2.187, "share_of_its_oxygens_on_Si": 0.68, "share_of_its_oxygens_on_Hf": 0.45}, "Nb": {"effective_coordination_number": 4.9, "oxygen_bond_angstrom": 1.941, "share_of_its_oxygens_on_Si": 0.45, "share_of_its_oxygens_on_Hf": 0.45}}, "Si_O_Si_bridges": 34, "oxygens_on_one_Si": 28, "O_O_bonds": 0}, "structure_from_the_learned_potentials": {"cell_angstrom": [10.5, 10.5, 29.0], "elements": "Si O O O O O O O O O Si O Si O O Si Si Si O O O O Si O O O O O Si O O Si O O O Si Si O O O O O O O O Si O Si O O Si Si Si O Si Si Si Si O O Si O O Si O O O Si O O Si O O O Hf Hf Hf O O Hf Hf O O O O Hf O O O Hf O O Hf O O O Hf O O Hf Hf Hf O Hf O O O O Hf O Hf O O O Hf Hf O O O O Hf O Hf O Hf O O O O Hf O O O O O O O Hf O O O O Hf Hf Lu Lu O O O Nb O Lu O O O O O Lu Lu O O Lu O Nb O O", "tags": "1011111110001011000010010010010011111100010010001011111110001100110001112112111111112222111212121212212112212222211121222121221212221121112112221111111111111111111111", "positions_angstrom": [[7.405, 3.136, 12.638], [1.604, 3.578, 8.54], [9.112, 1.441, 9.737], [4.26, 3.59, 11.231], [9.656, 2.501, 16.445], [8.223, 9.565, 9.579], [8.275, 0.205, 11.864], [1.481, 6.371, 8.074], [5.845, 9.562, 10.529], [5.848, 6.997, 8.903], [1.526, 3.075, 7.007], [8.261, 9.441, 5.276], [9.44, 1.36, 11.333], [1.726, 1.472, 6.942], [10.43, 6.49, 11.807], [10.099, 6.341, 14.748], [8.939, 3.014, 5.922], [4.393, 4.19, 6.949], [9.164, 0.213, 7.399], [5.529, 4.785, 5.89], [3.386, 9.7, 10.632], [5.599, 0.946, 6.104], [9.341, 0.075, 5.781], [2.376, 4.757, 12.791], [7.541, 5.536, 7.46], [2.897, 3.779, 6.343], [4.251, 6.181, 12.062], [0.413, 10.182, 5.519], [8.28, 0.438, 8.719], [0.423, 1.272, 11.934], [4.138, 5.215, 8.182], [7.196, 8.347, 5.908], [2.607, 5.395, 10.246], [7.631, 8.378, 12.089], [2.144, 9.613, 14.54], [1.532, 8.667, 15.656], [1.747, 7.995, 8.602], [6.244, 2.162, 12.085], [1.435, 9.415, 7.759], [3.192, 10.084, 5.871], [8.231, 4.339, 5.219], [9.525, 0.776, 14.352], [5.116, 2.912, 7.645], [6.744, 0.899, 8.434], [8.287, 6.666, 9.729], [7.1, 5.345, 5.9], [7.702, 2.66, 6.946], [7.386, 6.855, 8.404], [3.3, 7.843, 8.794], [7.171, 6.848, 5.22], [2.439, 5.151, 8.66], [3.022, 3.488, 15.261], [4.684, 2.071, 11.584], [8.903, 2.728, 12.073], [4.532, 10.382, 9.729], [0.7, 7.842, 11.537], [7.43, 9.522, 10.97], [1.708, 10.411, 6.503], [7.702, 8.119, 7.437], [9.097, 1.572, 5.13], [10.135, 2.469, 17.985], [0.627, 1.1, 18.253], [4.488, 10.1, 8.1], [6.295, 1.896, 7.243], [0.881, 8.196, 9.965], [0.123, 9.216, 16.282], [5.653, 8.899, 5.926], [4.717, 10.113, 6.491], [10.487, 3.394, 6.433], [7.2, 4.68, 12.401], [3.411, 4.869, 11.548], [3.712, 1.275, 12.543], [4.609, 5.936, 23.87], [6.388, 5.974, 20.142], [6.17, 3.932, 15.34], [6.048, 9.439, 22.343], [2.077, 4.147, 19.702], [0.451, 3.94, 18.284], [0.229, 7.636, 18.635], [7.69, 0.759, 19.504], [9.924, 5.804, 18.222], [6.142, 0.387, 18.304], [8.902, 2.464, 19.124], [8.943, 5.879, 20.062], [2.167, 5.938, 23.818], [0.797, 2.438, 22.338], [9.86, 9.438, 23.869], [4.933, 0.689, 22.052], [3.417, 2.648, 19.601], [10.228, 9.628, 18.184], [3.656, 0.227, 18.456], [10.182, 7.688, 22.055], [2.007, 7.518, 19.626], [4.934, 7.687, 22.056], [8.016, 4.924, 17.891], [10.183, 4.189, 22.054], [8.074, 1.133, 15.776], [2.167, 2.438, 23.811], [5.419, 7.899, 17.382], [8.713, 4.187, 23.447], [6.05, 2.438, 22.348], [7.482, 4.349, 19.768], [9.86, 5.938, 23.869], [8.002, 7.701, 19.928], [9.875, 6.17, 16.342], [4.933, 4.187, 22.055], [2.209, 0.686, 21.856], [1.876, 2.594, 14.606], [0.798, 5.939, 22.343], [2.167, 9.442, 23.816], [3.461, 4.186, 23.444], [7.418, 2.441, 23.825], [7.461, 4.184, 21.862], [6.331, 9.175, 20.103], [6.945, 6.43, 16.888], [8.877, 9.424, 13.629], [7.461, 0.693, 21.863], [5.449, 5.07, 17.019], [7.46, 7.688, 21.862], [4.608, 9.437, 23.867], [3.461, 0.686, 23.441], [6.518, 2.369, 16.576], [6.047, 5.937, 22.345], [7.576, 2.79, 14.269], [3.462, 7.686, 23.445], [7.418, 9.441, 23.816], [8.918, 9.556, 19.874], [2.211, 4.19, 21.857], [1.24, 9.559, 19.939], [8.712, 7.687, 23.446], [9.861, 2.436, 23.867], [10.182, 0.687, 22.051], [3.428, 2.988, 16.759], [8.201, 7.616, 17.974], [4.608, 2.435, 23.87], [0.994, 2.472, 20.316], [6.432, 2.529, 20.008], [2.169, 0.921, 19.712], [7.418, 5.939, 23.818], [8.633, 0.292, 17.651], [1.008, 5.852, 20.298], [2.21, 7.688, 21.861], [0.798, 9.438, 22.342], [8.714, 0.687, 23.446], [4.84, 2.154, 18.033], [8.379, 6.319, 11.751], [2.554, 5.096, 15.388], [2.861, 5.812, 18.716], [2.211, 7.804, 12.281], [5.014, 9.269, 18.625], [7.474, 9.938, 14.982], [2.151, 10.384, 12.526], [0.063, 9.132, 12.327], [4.714, 1.425, 10.08], [1.12, 7.202, 14.748], [4.067, 7.065, 14.687], [9.102, 7.469, 14.138], [10.437, 2.791, 14.039], [4.521, 7.571, 10.338], [7.146, 5.683, 15.154], [2.423, 8.144, 16.942], [3.64, 6.336, 16.76], [10.102, 4.904, 14.072], [2.761, 6.464, 13.638], [3.814, 8.383, 19.68], [4.471, 3.629, 14.456]]}, "structure_after_r2SCAN": {"cell_angstrom": [10.5, 10.5, 29.0], "elements": "Si O O O O O O O O O Si O Si O O Si Si Si O O O O Si O O O O O Si O O Si O O O Si Si O O O O O O O O Si O Si O O Si Si Si O Si Si Si Si O O Si O O Si O O O Si O O Si O O O Hf Hf Hf O O Hf Hf O O O O Hf O O O Hf O O Hf O O O Hf O O Hf Hf Hf O Hf O O O O Hf O Hf O O O Hf Hf O O O O Hf O Hf O Hf O O O O Hf O O O O O O O Hf O O O O Hf Hf Lu Lu O O O Nb O Lu O O O O O Lu Lu O O Lu O Nb O O", "tags": "1011111110001011000010010010010011111100010010001011111110001100110001112112111111112222111212121212212112212222211121222121221212221121112112221111111111111111111111", "positions_angstrom": [[7.234, 3.156, 12.39], [1.604, 3.578, 8.54], [9.134, 1.448, 9.696], [4.224, 3.664, 11.219], [9.29, 2.674, 16.072], [8.193, 9.562, 9.566], [8.205, 0.255, 11.798], [1.476, 6.362, 7.993], [5.771, 9.682, 10.497], [5.848, 6.997, 8.903], [1.526, 3.075, 7.007], [8.261, 9.441, 5.276], [9.38, 1.403, 11.292], [1.726, 1.472, 6.942], [10.383, 6.553, 11.817], [9.997, 6.43, 14.545], [8.939, 3.014, 5.922], [4.393, 4.19, 6.949], [9.164, 0.213, 7.399], [5.529, 4.785, 5.89], [3.314, 9.741, 10.601], [5.599, 0.946, 6.104], [9.341, 0.075, 5.781], [2.299, 4.796, 12.755], [7.541, 5.536, 7.46], [2.897, 3.779, 6.343], [4.156, 6.212, 12.019], [0.413, 10.182, 5.519], [8.28, 0.438, 8.719], [0.345, 1.373, 11.95], [4.138, 5.215, 8.182], [7.196, 8.347, 5.908], [2.51, 5.411, 10.204], [7.514, 8.42, 12.014], [2.132, 9.684, 14.452], [1.337, 8.75, 15.447], [1.712, 7.971, 8.541], [6.154, 2.108, 11.823], [1.435, 9.415, 7.759], [3.192, 10.084, 5.871], [8.231, 4.339, 5.219], [9.302, 0.859, 14.209], [5.116, 2.912, 7.645], [6.744, 0.899, 8.434], [8.304, 6.684, 9.719], [7.1, 5.345, 5.9], [7.702, 2.66, 6.946], [7.386, 6.855, 8.404], [3.257, 7.832, 8.796], [7.171, 6.848, 5.22], [2.427, 5.153, 8.609], [2.616, 3.782, 15.409], [4.557, 2.107, 11.451], [8.772, 2.784, 11.955], [4.442, 10.431, 9.685], [0.612, 7.902, 11.445], [7.346, 9.579, 10.914], [1.708, 10.411, 6.503], [7.702, 8.119, 7.437], [9.097, 1.572, 5.13], [9.833, 2.617, 17.588], [0.275, 1.223, 17.769], [4.488, 10.1, 8.1], [6.295, 1.896, 7.243], [0.784, 8.173, 9.87], [-0.12, 9.318, 15.907], [5.653, 8.899, 5.926], [4.717, 10.113, 6.491], [10.487, 3.394, 6.433], [6.992, 4.692, 12.168], [3.315, 4.906, 11.493], [3.606, 1.368, 12.478], [4.221, 6.095, 23.308], [5.928, 6.146, 19.61], [5.986, 4.087, 15.106], [5.66, 9.598, 21.781], [1.935, 4.239, 19.069], [0.183, 4.05, 17.81], [-0.192, 7.822, 18.363], [7.354, 0.973, 19.056], [9.708, 5.898, 17.988], [5.771, 0.558, 17.873], [8.586, 2.645, 18.709], [8.487, 6.087, 19.645], [1.779, 6.097, 23.257], [0.409, 2.597, 21.776], [9.471, 9.597, 23.308], [4.545, 0.848, 21.49], [3.198, 2.664, 19.411], [9.842, 9.753, 17.781], [3.294, 0.528, 17.778], [9.794, 7.847, 21.493], [1.707, 7.729, 19.112], [4.546, 7.846, 21.494], [7.809, 5.221, 17.415], [9.795, 4.348, 21.492], [7.737, 1.254, 15.434], [1.779, 2.597, 23.249], [5.081, 8.056, 17.037], [8.325, 4.345, 22.885], [5.662, 2.597, 21.786], [7.033, 4.603, 19.193], [9.471, 6.096, 23.308], [7.654, 7.97, 19.405], [9.867, 6.331, 16.138], [4.545, 4.346, 21.494], [1.821, 0.844, 21.294], [1.573, 2.721, 14.9], [0.41, 6.098, 21.782], [1.779, 9.6, 23.254], [3.073, 4.344, 22.882], [7.03, 2.6, 23.264], [7.073, 4.342, 21.301], [5.958, 9.338, 19.589], [6.731, 6.73, 16.416], [8.756, 9.473, 13.526], [7.073, 0.852, 21.301], [5.348, 5.272, 16.79], [7.072, 7.846, 21.3], [4.22, 9.596, 23.305], [3.073, 0.845, 22.88], [6.325, 2.634, 16.418], [5.659, 6.096, 21.784], [7.256, 2.832, 14.028], [3.074, 7.845, 22.883], [7.03, 9.6, 23.254], [8.557, 9.779, 19.496], [1.823, 4.348, 21.295], [0.819, 9.753, 19.464], [8.324, 7.846, 22.884], [9.473, 2.595, 23.305], [9.794, 0.846, 21.49], [2.88, 3.736, 17.067], [7.905, 8.027, 17.444], [4.22, 2.594, 23.308], [0.712, 2.627, 19.752], [6.051, 2.714, 19.488], [1.851, 1.042, 19.194], [7.03, 6.098, 23.256], [8.276, 0.456, 17.274], [0.658, 5.915, 19.663], [1.822, 7.846, 21.299], [0.41, 9.597, 21.78], [8.325, 0.846, 22.884], [4.553, 2.374, 17.74], [8.3, 6.341, 11.738], [2.213, 5.364, 15.246], [2.838, 6.093, 18.62], [2.143, 7.9, 12.15], [4.595, 9.519, 18.131], [7.214, 10.001, 14.712], [2.086, 10.412, 12.387], [-0.03, 9.202, 12.224], [4.489, 1.499, 9.949], [0.962, 7.364, 14.489], [3.967, 7.127, 14.575], [8.916, 7.506, 14.003], [10.256, 2.854, 13.94], [4.52, 7.608, 10.302], [6.874, 5.85, 14.744], [2.102, 8.2, 16.844], [3.506, 6.4, 16.629], [9.911, 4.976, 13.904], [2.65, 6.564, 13.504], [3.353, 8.964, 19.341], [4.121, 3.643, 14.761]]}, "run_times": ["melt and quench of 2 cells with the learned potential PET-MAD, 64 runs (166 atoms): 3,004 to 6,030 s each on 4 vCPUs (AMD EPYC).", "r²SCAN relaxation, 127 runs (166 atoms): 113 to 1,209 s each on 16 vCPUs (AMD EPYC, Intel Xeon).", "HSE06 single point, 4 runs (166 atoms): 428 to 587 s each on 16 vCPUs (AMD EPYC)."]}